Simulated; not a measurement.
{"formula": "Pd(AsF6)2", "space_group": "P-1", "property": "magnetic ground state among collinear orders", "method": {"name": "r²SCAN+rVV10", "program": "dft", "known_error": "On insulators without a U in our tests, it told rightly whether a magnet has a net moment or is an antiferromagnet in 124 of 135, missed measured ordered moments by 0.4 μB on average, and gave an order to 9 of 22 that really have none."}, "notes": ["The moments are spins alone, and a site's is that within a sphere whose radius is about 0.4 of its atom's shortest bond.", "A label such as F1 counts that element's sites, in the structure's order.", "Without a U, the gap in r²SCAN+rVV10 of a compound with moments on an open d shell can be several times too narrow."], "caution": "Some of these results are doubtful; see the notes after them.", "structure": {"cell": {"a": 4.863, "b": 5.332, "c": 8.385, "alpha": 105.23, "beta": 90.36, "gamma": 117.65}, "sites": [["Pd", "1a", 0, 0, 0], ["As", "2i", 0.2461, 0.487, 0.7352], ["F", "2i", -0.0205, 0.2812, 0.8583], ["F", "2i", 0.0201, 0.732, 0.4386], ["F", "2i", 0.0624, 0.716, 0.7803], ["F", "2i", 0.4203, 0.2711, 0.721], ["F", "2i", 0.4872, 0.2767, 0.357], ["F", "2i", 0.5082, 0.2775, 0.0643]], "relaxed_in": "r²SCAN+rVV10", "starting_structure": "a calculated one from the Materials Cloud three-dimensional crystals database, as copied in the data set Massive Atomic Diversity"}, "values": {"magnetic_order": "antiferromagnetic", "kind_of_order_is_decided_in_this_method": true, "net_moment_μB_per_formula_unit": 0.0, "site_moments_μB": {"Pd": [1.47, -1.47], "F1": [0.05, -0.05], "F3": [0.05, -0.05], "F6": [0.05, -0.05]}, "list_of_orders": [{"order": "the ground state's order (spins opposed in none of the Pd–Pd pairs at 4.86 Å, all at 5.29 Å and none at 8.38 Å)", "energy_meV_per_magnetic_atom": -1.4}, {"order": "spins opposed in none of the Pd–Pd pairs at 4.86 Å, all at 5.29 Å and all at 8.38 Å", "energy_meV_per_magnetic_atom": -1.4}, {"order": "spins opposed in all of the Pd–Pd pairs at 4.86 Å, all at 5.29 Å and all at 8.38 Å", "energy_meV_per_magnetic_atom": -0.5}, {"order": "spins opposed in all of the Pd–Pd pairs at 4.86 Å, all at 5.29 Å and none at 8.38 Å", "energy_meV_per_magnetic_atom": -0.5}, {"order": "parallel spins", "energy_meV_per_magnetic_atom": 0}]}, "ground_state": {"method": "r²SCAN+rVV10", "program": "dft", "energy_above_hull_meV_per_atom": 0}, "notes_on_the_results": {"notes": ["By their coarse meshes of k-points, the list's energies can be several meV off.", "Spins are parallel out to 4.86 Å, and opposed in all of the Pd–Pd pairs at 5.29 Å and in all at 5.33 Å. The spins form alternating (010) layers, 4.5 Å apart.", "This is the lowest state found from 13 collinear starts. The list's distances and energies, per Pd, are from rougher runs with fewer k-points, on the structure relaxed from parallel spins. With the full k-points, and relaxed only where that promised a gain, this state lies 1.4 meV per Pd below parallel spins. The list leaves out further states, from −0.4 up."]}}